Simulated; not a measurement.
{"title": "the first reaction of F₂ near the Ge–Ge back bond of (*Ge)GeF₃, on Ge(111), with one H on each top Ge atom", "sort": "an etchant's first reaction at a bond", "process": "chemical etching, by neutral molecules or atoms in a vacuum, with no ions, light or solvent", "equation": "the surface + F₂(g) → F (on a further Ge38) + F (on a further Ge54), with the surface's Ge29–Ge38 parted", "notation": "A star marks an atom that is bound to the rest of the solid, a dot a dangling bond, and (g) one molecule or atom in the gas.", "surface": "Ge(111), with one H on each top Ge atom. In place of one H, a further Ge atom with F, F and F was bound to the surface.", "molecules": ["F₂, fluorine"], "method": {"slab": "The slab was cut from the bulk crystal, with 3 bilayers and an H-capped back. The lowest bilayer and its H are held. For this record DFT relaxed all but the 27 held atoms of the slab's 75 (Ge₅₅H₁₇F₃), in a periodic cell of 12.00 by 12.00 Å at 120° (1.25 nm²) that is 27.5 Å high. The cell's sides and the held atoms' places were set beforehand, with our DFT code, another plane-wave PAW code.", "dft": "Plane-wave PAW DFT in VASP 6.6.1, with a cutoff of 500 eV, a 2×2 mesh of k-points shifted from Γ by 0.5 and 0.5 of a step, Gaussian smearing of 0.01 eV and a dipole correction. Each gas is one molecule in a box, at the same cutoff. The PAW datasets are VASP's F_GW_new, Ge_GW, Ge_d and H_GW, whose projectors are applied in real space on slabs. Of an element's two, the one with the d shell as valence is for its atoms in the bonds that the search named, those that leave, those bound to N, O or F before the step, and a gas's. Structures were converged on r²SCAN+rVV10's own forces, to 0.045 eV/Å unless a doubt says otherwise, by our optimiser, in which a learned potential only chooses the next point. Each energy is then a single point from a fresh start, with its total moment held at a whole number. Where a closed shell on a slab had orbitals that polarise easily, or a narrow gap, a start with opposed moments was tried too, and a triplet if that won, if the gap was narrow or, in r²SCAN+rVV10, if one atom had filled and empty levels close together. A molecule with a small gap was tried at other total moments. Other methods began from r²SCAN+rVV10's moments, and on a slab kept an open shell's total. The lowest state is given, and that search can miss a lower one. The values in HSE06-D3(BJ), rev-vdW-DF2 and RPBE are such single points on r²SCAN+rVV10's structures, and not those methods' own minima or saddles. RPBE has no dispersion term, so can put a state that dispersion binds, as it does a large adsorbed molecule, far too high. Short launches in RPBE start each run, seed its spins, and print the charges of r²SCAN+rVV10's orbitals, which they then hold still. Their energies and forces, of which VASP can warn, aren't used. HSE06's exact exchange is on VASP's coarser grid (PRECFOCK = Fast), which by an estimate puts about 1% of such cases off by 0.02 to 0.05 eV, or over 10% of a small value.", "search": "Paths were searched with the potential PET-MAD (PET-MAD-S 1.6, learned from r²SCAN without spin), with D3(BJ) added. From 3 choices of reacting atoms it relaxed 112 poses with the bonds half made, tried to climb from 22 of them to saddles, and drove the bonds from 10 other starts, and found 10 paths, repeats included. The choices were of these sorts: end on; side on. One of the lowest paths was then tried in DFT. A lower path, or another reaction altogether, may exist. Any barrier between the gas and the path's start wasn't searched for in DFT. Beside those counts, a second search from 40 new starts, with another learned potential, offered DFT no further path. Paths that begin after some other reaction were refused.", "zero_point_terms": "They are harmonic, from the vibrations of 10 atoms at and around the reacting bonds, with all the others held. DFT's are from central differences of 0.03 Å, which soften the turning of an X–H, so that a free H₂'s or HF's reads up to about 200i cm⁻¹. "}, "known_errors": ["Where 17 saddles from the same search were set against experiments, mostly for small molecules on silicon and metals, r²SCAN+rVV10's energy from the gas was off by 0.38 eV on average (70% of their mean size), and too low in 16. Against seven measured activation energies of eliminations from silanes, halodisilanes and germanes in the gas, r²SCAN+rVV10 with zero-point terms was off by 0.18 eV on average (8%), and missed our mark on the changes between like reactions (0.28 eV off, or about 100% of their mean size). On those molecules ωB97M-V (7%) and CCSD(T) (5%) met our marks. The highest step of one atom's removal didn't predict the measured activation energies of eight whole etches of Si and SiO₂, and missed our mark. Three of those, all by halogens or their atoms, had a stage for which no path to a stable product was found, and the other five were off by 0.8 eV on average (about 80%). These checks, and any counts of repeated searches, are from calculations in our DFT code, another code. The quickest 26 of 28 steps that were searched afresh in both codes had the same sort of outcome, though in one a search found only a part of the path. Their r²SCAN+rVV10 barriers and other energies differed by a mean 0.018 eV (under 2%), and by at most 0.05 eV but for two reaction energies (0.13 and 0.28 eV), whose searches probably found different products. The other 2 weren't compared.", "In a random 44 steps with a whole barrier, a harder search from another seed moved that by a mean 0.04 eV (3%), and lowered no highest saddle by over 0.05 eV, but in two it found only a barrier 0.3 or 0.5 eV (5 or 48%) higher. Of eight with a partial or stray path, it lowered one by 1.05 eV (75% of those barriers' mean). Of 11 with no barrier, it gave a saddle in one. ", "Energies are electronic ones, extrapolated to no smearing, with no zero-point, thermal or entropy terms and no spin–orbit coupling. They hold for this slab and coverage, and the slab's size wasn't varied for this case.", "Only this bond was searched, so the etchant may react more easily at another. "], "doubts": ["Some of these results are doubtful; see the notes after them."], "reacting_bonds": {"mechanism_searched": "A search for the cleavage of just this bond found no path from the whole etchant and surface. So this one asked only for one F–F bond's parting beside it, and the equation tells what followed.", "how_the_search_began": "side on", "bonds_to_break": ["F76–F77"], "pairs_that_the_search_drew_together": ["Ge72–F76", "Ge46–F77"], "bonds_free_to_break_or_stay": ["Ge72–Ge46"]}, "outcome": "No barrier was found along this path. DFT followed it downhill to the reacted state. It starts 0.21 eV below the reactants apart, with the gas's nearest atom 2.5 Å from one of the surface's.", "values": [{"quantity": "barrier from the path's start to its end", "definition": "No saddle was found, in r²SCAN+rVV10. The other methods didn't test that.", "eV": {"r²SCAN+rVV10": 0.0}}, {"quantity": "reaction energy", "definition": "The energy of the path's end less that of the reactants apart. It's negative where the step releases energy. The product is the minimum in which this path ends, and may not be the lowest.", "eV": {"r²SCAN+rVV10": -3.57, "HSE06-D3(BJ)": -2.89, "rev-vdW-DF2": -3.94, "RPBE": -3.36}, "agreement": "The slab's 3 methods with dispersion agree on the sign, and span 1.05 eV, or 29% of r²SCAN+rVV10's value. RPBE, without dispersion, has the same sign as r²SCAN+rVV10.", "zero_point_term_to_add_eV": {"r²SCAN+rVV10": 0.04}}], "notes": ["HSE06-D3(BJ)'s values, and any that build on them, are less sure for the path's end, where r²SCAN+rVV10's gap is under 0.3 eV, since exact exchange on so few k-points can open a false gap."], "states": {"about": "All of these are r²SCAN+rVV10's, unless a key names another method. An atom's number is its place in the cell, and a bonded neighbour is any atom within about 1.3 times the sum of the covalent radii, which at a saddle can be a mere contact. Energies count from the surface before the step, with any arriving gas far away. A slab's gap and edges are those of the whole thin slab at its k-points, surface states and underside included, so they aren't the material's own. Those points omit Γ, so they can overstate even the slab's gap, and serve only to compare states. Where a molecule has no bound empty level, its LUMO is a state of its box. The dipole is the whole cell's, and is positive where its positive end is on top. Bader's charges are left out where their basins were doubtful, and on a slab with covalent bonds between like atoms, where their signs can mislead. Hirshfeld's are on another scale, and are usually several times smaller. ", "in_order": [{"state": "the surface before the step", "is": "a minimum", "lengths_Å": {"Ge72–Ge46": 2.41}, "bonded_neighbours_Å": {"Ge46": "Ge72 2.41, Ge40 2.44, Ge39 2.44, Ge37 2.44", "Ge72": "F75 1.73, F73 1.73, F74 1.73, Ge46 2.41"}, "hirshfeld_charges_e": {"Ge46": 0.01, "Ge72": 0.5}, "gap_eV": {"r²SCAN+rVV10": 1.48, "HSE06-D3(BJ)": 1.82}, "band_edges_from_the_vacuum_eV": {"r²SCAN+rVV10": {"highest_filled": -5.56, "lowest_empty": -4.08}, "HSE06-D3(BJ)": {"highest_filled": -5.74, "lowest_empty": -3.93}}, "dipole_e_Å": -0.6}, {"state": "the arriving gas", "is": "a molecule of F₂", "lengths_Å": {"F76–F77": 1.4}, "bonded_neighbours_Å": {"F76": "F77 1.40", "F77": "F76 1.40"}, "hirshfeld_charges_e": {"F76": 0.0, "F77": 0.0}, "homo_lumo_gap_eV": {"r²SCAN+rVV10": 4.66, "HSE06-D3(BJ)": 7.13}}, {"state": "the path's start", "is": "no minimum, but the point from which DFT's free relaxation began, as the potential's search placed it", "energy_eV": -0.21, "lengths_Å": {"F76–F77": 1.66, "Ge72–F76": 5.57, "Ge46–F77": 5.39, "Ge72–Ge46": 2.41}}, {"state": "the path's end", "is": "a minimum", "energy_eV": -3.57, "lengths_Å": {"F76–F77": 2.94, "Ge72–F76": 6.04, "Ge46–F77": 4.72, "Ge72–Ge46": 2.42}, "bonded_neighbours_Å": {"Ge46": "Ge72 2.42, Ge39 2.43, Ge37 2.45, Ge40 2.45", "Ge72": "F74 1.73, F75 1.73, F73 1.73, Ge46 2.42", "F76": "Ge38 1.79", "F77": "Ge54 1.83"}, "hirshfeld_charges_e": {"Ge46": 0.01, "Ge72": 0.52, "F76": -0.25, "F77": -0.23}, "gap_eV": {"r²SCAN+rVV10": 0.19, "HSE06-D3(BJ)": 0.19}, "dipole_e_Å": -1.06, "other_bonds_since_the_reactants": "Ge38–F76 and Ge54–F77 formed, and Ge29–Ge38 parted"}]}, "structures": {"about": "Positions in Å of the reacting groups and the atoms that hold them, with the vacuum along +z. The minima and saddles are r²SCAN+rVV10's. The slab is periodic in its plane, so two bonded atoms may be printed a cell apart.", "the path's start": "Ge37 1.98 8.09 14.04; Ge38 6.00 1.15 14.11; Ge39 4.01 4.56 14.07; Ge40 6.03 8.09 14.04; Ge46 4.00 6.91 14.72; Ge54 2.00 3.46 14.92; Ge72 4.03 7.00 17.13; F73 5.44 6.30 17.83; F74 4.04 8.64 17.67; F75 2.68 6.28 17.92; F76 4.05 1.83 19.20; F77 4.03 2.38 17.63", "the path's end": "Ge37 1.98 8.11 14.02; Ge38 6.02 1.13 15.32; Ge39 4.04 4.58 14.07; Ge40 6.06 8.08 14.03; Ge46 4.01 6.93 14.70; Ge54 2.36 3.24 15.28; Ge72 4.08 6.93 17.12; F73 5.49 6.20 17.79; F74 4.07 8.50 17.86; F75 2.75 6.09 17.85; F76 6.09 1.07 17.11; F77 3.64 2.53 16.38"}, "notes_on_the_results": {"doubts": ["By the path's end, Ge29–Ge38 parted too. The search didn't ask for that, and the energies include it."]}, "run_times": ["relaxations with the learned potential PET-MAD and D3(BJ) (75 atoms): 36 s on 8 vCPUs (AMD EPYC).", "r²SCAN+rVV10 relaxation in VASP, with the learned potential PET-MAD choosing the steps, 12 runs (72 to 77 atoms): 317 to 2,811 s each on 32 vCPUs (AMD EPYC, Intel Xeon).", "r²SCAN+rVV10 single point in VASP, after a rough start in RPBE, 16 runs (72 to 77 atoms): 248 to 8,919 s each on 32 vCPUs (AMD EPYC, Intel Xeon).", "r²SCAN+rVV10 relaxation in VASP, with the learned potential PET-MAD choosing the steps (75 atoms): 1,731 s on 16 vCPUs (AMD EPYC).", "search for the step's paths with the learned potential PET-MAD and D3(BJ), 2 runs (77 atoms): 813 to 5,364 s each on 16 vCPUs (AMD EPYC, Intel Xeon).", "starts for a second search with the learned potential PET-MAD and D3(BJ), 2 runs (77 atoms): 175 to 181 s each on 8 vCPUs (Intel Xeon).", "searches for saddles and their ends with a learned potential, and not DFT, 2 runs (77 atoms): 28 to 102 s each on one shared H100.", "search for the lowest product with the learned potential PET-MAD and D3(BJ) (77 atoms): 91 s on 16 vCPUs (Intel Xeon).", "r²SCAN+rVV10 relaxation of a molecule in VASP, with the learned potential PET-MAD choosing the steps, 3 runs (2 to 5 atoms): 99 to 198 s each on 8 vCPUs (AMD EPYC, Intel Xeon).", "r²SCAN+rVV10 single point of a molecule in VASP, after a rough start in RPBE, 3 runs (2 to 5 atoms): 93 to 149 s each on 8 vCPUs (AMD EPYC, Intel Xeon).", "first guesses at the step's saddles with the learned potential PET-MAD and D3(BJ) (77 atoms): 233 s on 16 vCPUs (AMD EPYC).", "relaxations with a learned potential, and not DFT (72 atoms): 21 s on one shared H100.", "checks of the proposed structures with the learned potential PET-MAD and D3(BJ) (77 atoms): 21 s on 8 vCPUs (Intel Xeon).", "rev-vdW-DF2 single point of a molecule in VASP, after a rough start in RPBE, 2 runs (2 to 5 atoms): 37 to 82 s each on 8 vCPUs (AMD EPYC, Intel Xeon).", "RPBE single point of a molecule in VASP, after a rough start in RPBE, 2 runs (2 to 5 atoms): 24 to 48 s each on 8 vCPUs (AMD EPYC, Intel Xeon).", "HSE06-D3(BJ) single point of a molecule in VASP, after a rough start in RPBE, 2 runs (2 to 5 atoms): 30 to 34 s each on 8 vCPUs (AMD EPYC, Intel Xeon).", "rev-vdW-DF2 single point in VASP, after a rough start in RPBE, 5 runs (72 to 77 atoms): 318 to 7,553 s each on 16 vCPUs (AMD EPYC, Intel Xeon).", "RPBE single point in VASP, after a rough start in RPBE, 5 runs (72 to 77 atoms): 192 to 3,818 s each on 16 vCPUs (AMD EPYC, Intel Xeon).", "HSE06-D3(BJ) single point in VASP, after a rough start in RPBE, 5 runs (72 to 77 atoms): 784 to 8,412 s each on 32 vCPUs (AMD EPYC, Intel Xeon).", "r²SCAN+rVV10 force constants by finite differences in VASP, 5 runs (72 to 77 atoms): 3,449 to 10,781 s each on 32 vCPUs (AMD EPYC, Intel Xeon).", "r²SCAN+rVV10 force constants by finite differences in VASP, 2 runs (2 to 5 atoms): 323 to 847 s each on 8 vCPUs (AMD EPYC, Intel Xeon).", "r²SCAN+rVV10 search for saddles and their ends in VASP, with the learned potential PET-MAD choosing the steps, 2 runs (77 atoms): 17,751 to 18,353 s each on 32 vCPUs (AMD EPYC, Intel Xeon).", "search for open lines to the bond with the learned potential PET-MAD and D3(BJ) (77 atoms): 360 s on 16 vCPUs (AMD EPYC)."]}